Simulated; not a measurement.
{"material": "amorphous WO₃", "defect": "Nb in place of W", "method": "These results are calculated by density functional theory, in the hybrid HSE06 unless a key names another functional. The film is modelled by 6 periodic cells, with no surface, which were chosen from 7 for a low energy and a wide gap. First the learned potential PET-MAD-S 1.6 quenched them from the melt at about 70 K/ps, with springs to keep hot anions from pairing. r²SCAN then aged each by keeping whichever of over 100 local disturbances lowered it, and r²SCAN+rVV10 relaxed it to zero stress. Plain r²SCAN then relaxed its atoms once more. Each site is a random W atom of a cell. The film only relaxes about the defect, and isn't melted or annealed with it, so an impurity that was there during growth may be bonded otherwise. Our plane-wave PAW DFT code relaxed each charge at fixed volume and spin, first in r²SCAN (500 eV) from distorted starts and from the neighbouring charges' structures, and then in HSE06 (450 eV) from the best of those, at Γ. Spin–orbit coupling and zero-point motion are left out. Charged cells have Kumagai and Oba's correction, and vertical levels that of Gake et al., both in our own code, with the film's dielectric constants from perturbation theory in r²SCAN, at Γ in one to three of its cells.", "known_error": "In our tests, mostly on vacancies, H and main-group guests in oxides and nitrides, a site's thermodynamic level in HSE06 moved by 0.05 eV in VASP at the same structures (root mean square), by 0.2 in a cell four times as large, and by 0.2 with 60% more starts, which moved a mean of six sites by 0.1. Most hardly moved, and a few by 1 eV or more. Those starts moved HSE06's vertical levels by 0.4 eV, and formation energies in both HSE06 and r²SCAN by 0.2, apart from two sites in Si₃N₄. Where we compared them, HSE06's gaps of such cells lay from about 1.5 eV under measured ones (SiO₂ and AlN) to about 1 over (Nb₂O₅), so whether a level near an edge is in a real film's gap isn't settled.", "check_against_measurements": "In HSE06, eleven vertical levels in amorphous oxides were 0.9 eV from measured absorption, photoemission and detrapping energies (root mean square), which misses our bar of 0.6, though an absorption also has the attraction that these leave out. The error in a change was 1.2 eV, against 2.1 for predicting none. HSE06's thermodynamic levels in two silicate glasses failed against redox potentials in melts: under 80% of pairs were in order, and changes were worse than predicting none. A melt compensates each charge and these cells don't, and the errors follow the defect's charge, by about 1 eV for each unit.", "warnings": [], "definitions": "A level is the Fermi level at which two relaxed charges are equal in energy, whatever barrier lies between them. A vertical level keeps the atoms of its first charge, and has no attraction between electron and hole. Each method's edges are its own highest filled and lowest empty levels of the same cell with nothing added. They can be tail states, and they and the film's own traps can lie on the miscoordinated atoms that a fast quench leaves. U is the level at which a charge gains an electron less that at which it loses one. It is given only at sites where every carrier is on or beside the defect, and the spin on the Nb changes in both steps with no bond between anions made or broken, so its mean needn't be the difference of the mean levels. A carrier counts as spread if under about half of it lies in a sphere of 15 atoms' volume. So small a cell can't hold a shallow, hydrogen-like state. A state with no unpaired electron is spin-restricted. Each method has its own state of each charge, which is the lowest that it found, except that one with a spread carrier has to be 0.7 eV lower to count, and one with a carrier trapped elsewhere 0.5 eV. Charges that weren't tried can be lower, as the film itself can trap further carriers. A bond is any contact within 0.45 Å of the covalent radii's sum that no third atom bridges at over 80°. Formation energies have the Fermi level at the method's own valence edge, and exchange atoms with bcc Nb and bcc W. They leave out what the glass itself gained, where undoing the defect shows a gain. If the Nb held all the change, its formal valence would be the charge plus 6.", "charges_tried": ["0", "−1", "−2", "−3"], "sites": 6, "levels": [{"charges": "0/−1", "above_valence_edge_in_hse06_ev": {"mean": 1.2, "standard_deviation": 0.3, "sites": 6}, "below_conduction_edge_in_hse06_ev": {"mean": 2.56, "standard_deviation": 0.38, "sites": 6}, "above_valence_edge_by_site_in_hse06_ev": [1.28, 1.1, 0.98, 1.04, 1.78, 1.04], "above_valence_edge_in_r2scan_ev": {"mean": 0.48, "standard_deviation": 0.32, "sites": 6}, "notes_on_hse06": ["At all 6 sites the spin changes on the atoms beside the Nb, and hardly on the Nb itself."]}, {"charges": "−1/−2", "above_valence_edge_in_hse06_ev": {"mean": 3.48, "standard_deviation": 0.22, "sites": 6}, "below_conduction_edge_in_hse06_ev": {"mean": 0.28, "standard_deviation": 0.09, "sites": 6}, "above_valence_edge_by_site_in_hse06_ev": [3.7, 3.65, 3.2, 3.58, 3.21, 3.54], "above_valence_edge_in_r2scan_ev": {"mean": 2.69, "standard_deviation": 0.23, "sites": 6}, "notes_on_hse06": ["At all 6 sites a carrier lies mainly on the film's atoms beyond the defect's first neighbours at charge −2, in a trap that the film has anyway or that the defect made."]}, {"charges": "−2/−3", "above_valence_edge_in_hse06_ev": {"mean": 3.62, "standard_deviation": 0.14, "sites": 6}, "below_conduction_edge_in_hse06_ev": {"mean": 0.14, "standard_deviation": 0.11, "sites": 6}, "above_valence_edge_by_site_in_hse06_ev": [3.8, 3.65, 3.6, 3.73, 3.41, 3.55], "above_valence_edge_in_r2scan_ev": {"mean": 2.89, "standard_deviation": 0.15, "sites": 6}, "notes_on_hse06": ["At all 6 sites a carrier lies mainly on the film's atoms beyond the defect's first neighbours at charge −2 and −3, in a trap that the film has anyway or that the defect made.", "At 1 of the 6 sites it lies above the conduction edge, so charge −3 is at best metastable."]}, {"charges": "−1/−3", "above_valence_edge_in_hse06_ev": {"mean": 3.55, "standard_deviation": 0.17, "sites": 6}, "below_conduction_edge_in_hse06_ev": {"mean": 0.21, "standard_deviation": 0.07, "sites": 6}, "above_valence_edge_by_site_in_hse06_ev": [3.75, 3.65, 3.4, 3.66, 3.31, 3.55], "above_valence_edge_in_r2scan_ev": {"mean": 2.79, "standard_deviation": 0.18, "sites": 6}, "notes_on_hse06": ["At all 6 sites a carrier lies mainly on the film's atoms beyond the defect's first neighbours at charge −3, in a trap that the film has anyway or that the defect made."]}], "vertical_levels": [{"from_charge": "0", "to_charge": "−1", "above_valence_edge_in_hse06_ev": {"mean": 3.24, "standard_deviation": 0.29, "sites": 6}, "below_conduction_edge_in_hse06_ev": {"mean": 0.52, "standard_deviation": 0.38, "sites": 6}, "above_valence_edge_by_site_in_hse06_ev": [3.14, 3.21, 3.04, 3.08, 3.82, 3.17], "notes_on_hse06": ["At 1 of the 6 sites it lies within the conduction band."]}, {"from_charge": "−1", "to_charge": "0", "above_valence_edge_in_hse06_ev": {"mean": 0.07, "standard_deviation": 0.02, "sites": 2}, "below_conduction_edge_in_hse06_ev": {"mean": 3.66, "standard_deviation": 0.21, "sites": 2}, "above_valence_edge_by_site_in_hse06_ev": [0.05, null, null, null, 0.08, null], "notes_on_hse06": ["At 4 of the 6 sites there is no value, as a carrier lay away from the defect, the orbital nearest the gap wasn't the defect's, the changed state wasn't found on it, or a calculation failed. The mean leaves such sites out."]}], "states_in_hse06": [{"charge": "0", "sites_by_where_its_carriers_lie": {"on or beside the defect": 6}, "sites_where_it_is_the_lowest_of_the_charges_tried_somewhere_in_the_gap": 6, "sites_by_unpaired_electrons": {"1": 6}, "sites_by_element_with_most_spin": {"O": 6}, "spin_on_the_added_Nb_where_the_state_has_unpaired_electrons": {"mean": -0.04, "standard_deviation": 0.02, "sites": 6}, "bonds_of_the_added_Nb": {"O": {"mean_number": 6.0, "mean_length_angstrom": 2.02}}, "formation_energy_in_r2scan_ev": {"mean": 0.27, "standard_deviation": 0.21, "sites": 6}}, {"charge": "−1", "sites_where_it_is_the_lowest_of_the_charges_tried_somewhere_in_the_gap": 6, "sites_by_unpaired_electrons": {"0": 6}, "bonds_of_the_added_Nb": {"O": {"mean_number": 5.8, "mean_length_angstrom": 2.03}}, "formation_energy_in_r2scan_ev": {"mean": 0.76, "standard_deviation": 0.19, "sites": 6}}, {"charge": "−2", "sites_by_where_its_carriers_lie": {"some trapped elsewhere in the film": 6}, "sites_where_it_is_the_lowest_of_the_charges_tried_somewhere_in_the_gap": 5, "sites_by_unpaired_electrons": {"1": 6}, "sites_by_element_with_most_spin": {"W": 6}, "spin_on_the_added_Nb_where_the_state_has_unpaired_electrons": {"mean": 0.0, "standard_deviation": 0.0, "sites": 6}, "bonds_of_the_added_Nb": {"O": {"mean_number": 5.8, "mean_length_angstrom": 2.02}}, "formation_energy_in_r2scan_ev": {"mean": 3.45, "standard_deviation": 0.38, "sites": 6}}, {"charge": "−3", "sites_by_where_its_carriers_lie": {"some trapped elsewhere in the film": 6}, "sites_where_it_is_the_lowest_of_the_charges_tried_somewhere_in_the_gap": 5, "sites_by_unpaired_electrons": {"2": 6}, "sites_by_element_with_most_spin": {"W": 6}, "spin_on_the_added_Nb_where_the_state_has_unpaired_electrons": {"mean": 0.0, "standard_deviation": 0.0, "sites": 6}, "bonds_of_the_added_Nb": {"O": {"mean_number": 5.8, "mean_length_angstrom": 2.02}}, "formation_energy_in_r2scan_ev": {"mean": 6.34, "standard_deviation": 0.5, "sites": 6}}], "film": {"cells": 6, "atoms_in_a_cell": {"O": 81, "W": 27}, "atoms_of_all_its_cells_by_number_of_bonds_in_r2scan": {"O": {"1": 110, "2": 355, "3": 20, "4": 1}, "W": {"4": 9, "5": 70, "6": 83}}, "density_in_r2scan_rvv10_g_per_cm3": 5.28, "static_dielectric_constant_in_r2scan": 15.91, "electronic_dielectric_constant_in_r2scan": 3.56, "gap_in_hse06_ev": 3.77, "gap_in_r2scan_ev": 2.71, "cells_found_to_trap_one_hole_stably_with_nothing_added_in_hse06": "6 of 6", "level_of_that_hole_above_valence_edge_in_hse06_ev": {"mean": 0.99, "standard_deviation": 0.1, "sites": 6}, "cells_found_to_trap_one_electron_stably_with_nothing_added_in_hse06": "6 of 6", "level_of_that_electron_above_valence_edge_in_hse06_ev": {"mean": 3.38, "standard_deviation": 0.18, "sites": 6}}, "run_times": ["a batch of r²SCAN relaxations in our DFT code, 103 runs (108 atoms): 14 to 929 s each on 16 vCPUs (AMD EPYC, Intel Xeon).", "a batch of HSE06 relaxations in our DFT code, 38 runs (108 atoms): 68 to 1,313 s each on 16 vCPUs (AMD EPYC).", "a batch of HSE06 single points in our DFT code, 6 runs (108 atoms): 50 to 250 s each on 16 vCPUs (AMD EPYC)."]}